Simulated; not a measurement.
{"formula": "SmCrS3", "space_group": "Pnma", "property": "relaxed structure and formation energy", "method": {"name": "r²SCAN", "program": "our DFT code", "known_error": "On compounds of trivalent lanthanides with 4f in the core in our tests, it missed measured volumes by 1.5% and five formation enthalpies by 0.1 eV per atom on average. Its competing phases and elements may have used any of our builds. Put on one zero, their energies agreed within 0.13 meV per atom in nine of ten, but about one magnetic run in fifty ended in another state."}, "notes": ["A learned potential took the relaxation's first steps, and DFT finished it. No distortion of lower symmetry was looked for, except any that an order of spins or orbitals brings, so the crystal may be unstable against one.", "The hull is built from a list of measured and predicted phases of these elements, in the same method. Most of those were relaxed by a learned potential and then loosely by DFT, which in a few left the potential's cell as it was.", "A label such as S1 counts that element's sites, in the structure's order.", "The measured crystal that matches it was made under high pressure, and may be only metastable at normal pressure.", "Our list of phases has no other structure of this formula, so none was compared.", "Sm is calculated as trivalent, with its 4f electrons held in the core, so their moment and levels are left out. Its PAW file is pslibrary's, regenerated with an added f projector that was set by agreement with VASP.", "Holding 4f in the core leaves false steps in formation energy from one lanthanide to the next. The energy above the hull mostly cancels these steps. A frozen 4f shell overstates the lanthanides' contraction. In our r²SCAN tests against measured cells, insulators' volumes were typically 2% too large with Pr or Nd and 1 to 2% too small with Dy to Tm, against 0.5% too large with Y, La or Lu. Sm's empty 4f level may really lie below the conduction band, and narrow the gap.", "r²SCAN can choose the wrong magnetic order, or give one to a crystal that really has none."], "caution": "Some of these results are doubtful; see the notes after them.", "values": {"formation_energy_eV_per_atom": -1.728, "energy_above_hull_meV_per_atom": 0, "band_gap_eV": 0.65, "gap_is_direct": true, "least_direct_gap_eV": 0.65, "density_g_per_cm3": 5.29, "volume_Å3_per_atom": 18.74, "magnetic_order_without_4f_moments": "antiferromagnetic", "kind_of_order_is_decided_in_this_method": true, "net_moment_without_4f_moments_μB_per_formula_unit": 0.0, "dimensions_of_bonding": 3, "is_polar": false, "nearest_neighbours_Å": {"Cr–S": 2.37, "Sm–S": 2.91}, "neighbours": {"Sm": "9 S at 2.91 to 3.11 Å, 1 Cr at 3.49 Å and 2 Sm at 3.75 Å", "Cr": "6 S at 2.37 to 2.46 Å [CrS₆ octahedron, angles 80 to 101°]", "S1": "1 Cr at 2.38 Å and 4 Sm at 2.93 Å", "S2": "2 Cr at 2.46 Å (99° apart) and 3 Sm (2 at 2.91 and 1 at 3.01 Å)", "S3": "3 Cr (1 at 2.37 and 2 at 2.42 Å) and 2 Sm at 2.95 and 3.11 Å"}, "shortest_distances_of_other_pairs_Å": {"Cr–Cr": 3.31}, "lowest_mixture_of_other_formulas": [{"formula": "Sm3CrS6", "space_group": "Pnnm", "share_of_atoms": 0.667, "formation_energy_eV_per_atom": -2.07, "structure_is_from": "the Materials Project"}, {"formula": "Cr2S3", "space_group": "R-3", "share_of_atoms": 0.333, "formation_energy_eV_per_atom": -1.044, "structure_is_from": "the Materials Project"}], "energy_above_that_mixture_meV_per_atom": 0}, "structure": {"cell": {"a": 7.668, "b": 3.749, "c": 13.037}, "sites": [["Sm", "4c", 0.0908, 0.25, 0.1712], ["Cr", "4c", 0.345, 0.25, 0.949], ["S", "4c", 0.1943, 0.25, 0.7894], ["S", "4c", 0.3394, 0.25, 0.5058], ["S", "4c", 0.4833, 0.25, 0.1113]], "relaxed_in": "r²SCAN", "before_relaxation": {"source": "a calculated one from the Materials Project", "space_group": "Pnma", "cell": {"a": 7.801, "b": 3.751, "c": 12.919}, "sites": [["Sm", "4c", 0.0858, 0.25, 0.1729], ["Cr", "4c", 0.3374, 0.25, 0.9492], ["S", "4c", 0.1939, 0.25, 0.787], ["S", "4c", 0.3415, 0.25, 0.5084], ["S", "4c", 0.4902, 0.25, 0.1078]]}}, "measured": ["Measured at an unlisted temperature: a = 7.640 Å, b = 3.740 Å and c = 12.970 Å (Kikkawa et al., Materials Research Bulletin 34, 279, 1999; COD 1521398). That crystal was made under high pressure. The relaxed volume is 1.1% larger. In the measured cell, the relaxed fractional coordinates put every atom within 0.13 Å of its measured place."], "notes_on_the_results": {"notes": ["Through its 9 S, Sm shares faces with 4 Sm and 1 Cr, edges with 2 Sm and 4 Cr, and corners with 4 Sm and 5 Cr. Through its 6 S, Cr shares a face with 1 Sm, edges with 4 Sm and 4 Cr, and corners with 5 Sm.", "The formation energy is relative to rhombohedral Sm, antiferromagnetic bcc Cr and orthorhombic S₈.", "The relaxed crystal is itself among the listed phases, one from the Materials Project, and the Materials Project or the COD lists a sample in its space group.", "Against the structure on which the magnetic orders were first compared, the lowest one's relaxation strains the crystal by up to 1.6% and shifts atoms by up to 0.07 Å.", "The band gap is direct, at Γ.", "Without a U, the gap in r²SCAN of a compound with moments on an open d shell can be several times too narrow."]}, "run_times": {"relaxation_and_ground_state": ["The learned potential PET-OMat, first guess at the structure, which DFT may not use (20 atoms): 11 s on 4 vCPUs (Intel Xeon).", "Our DFT code, r²SCAN single point, 3 runs (20 atoms): from 16 s (60 k-points, light settings) to 27 s (56 k-points, spin-polarised, light settings) on 4 vCPUs (AMD EPYC), summing to 69 s.", "Our DFT code, r²SCAN single point, 14 runs (spin-polarised): from 11 s (20 atoms, 60 k-points, light settings) to 36 s (40 atoms, 32 k-points, light settings) on 16 vCPUs (AMD EPYC), summing to 4.8 min.", "Our DFT code, r²SCAN relaxation, 3 runs (20 atoms, 60 k-points, spin-polarised): from 18 s (6 steps) to 71 s (5 steps) on 16 vCPUs, summing to 2.2 min.", "Our DFT code, r²SCAN single point with band energies, 2 runs (20 atoms, 112 k-points, spin-polarised): 26 s (bands at 4 k-points) and 65 s (bands at 96 k-points) on 16 vCPUs (AMD EPYC).", "Together these used 2.4 vCPU-hours."]}}